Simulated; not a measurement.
{"formula": "V4Rh5Zn", "space_group": "P4/mmm", "property": "electric field gradients and quadrupole couplings", "method": {"name": "r²SCAN", "program": "dft", "known_error": "In our tests on 74 crystals, none a known magnet or with a U, 83 quadrupole couplings lay typically 10% from the measured ones, but small ones can be far off, and in four salts with nearly degenerate d orbitals Fe's Mössbauer splittings were mostly 1.6 to 3 times too large."}, "notes": ["The gradients are for atoms at rest. Vzz is the tensor's principal value of largest size. A coupling is the size of eQVzz/h, for the isotope's tabulated quadrupole moment Q (Stone, IAEA, INDC(NDS)-0833, 2021). A site's number counts its element's sites in the structure's order.", "The remaining notes are on the crystal's structure and ground state.", "r²SCAN can give a metal moments that are too large, or that the real one lacks, and can choose the wrong order."], "caution": "Some of these results are doubtful; see the notes after them.", "values": {"sites": {"V1": {"Vzz_1e21_V_per_m2": 0.7, "asymmetry": 0.21, "Vzz_axis": "along c", "isotope": "51V", "quadrupole_coupling_size_MHz": 0.884, "highest_NQR_line_MHz": 0.189}, "V2": {"Vzz_1e21_V_per_m2": 0.94, "asymmetry": 0.54, "Vzz_axis": "along c", "isotope": "51V", "quadrupole_coupling_size_MHz": 1.18, "highest_NQR_line_MHz": 0.245}, "Rh1": {"Vzz_1e21_V_per_m2": 1.73, "asymmetry": 0.17}, "Rh2": {"Vzz_1e21_V_per_m2": 3.52, "asymmetry": 0.05}, "Rh3": {"Vzz_1e21_V_per_m2": 5.5, "asymmetry": 0.04}, "Zn": {"Vzz_1e21_V_per_m2": -0.3, "asymmetry": 0.25, "isotope": "67Zn", "quadrupole_coupling_size_MHz": 0.879, "highest_NQR_line_MHz": 0.26}}}, "structure": {"cell": {"a": 2.781, "c": 17.518}, "sites": [["V", "2g", 0, 0, 0.1015], ["V", "2g", 0, 0, 0.3054], ["Rh", "1c", 0.5, 0.5, 0], ["Rh", "2h", 0.5, 0.5, 0.202], ["Rh", "2h", 0.5, 0.5, 0.3994], ["Zn", "1b", 0, 0, 0.5]], "relaxed_in": "r²SCAN", "starting_structure": "a calculated one from the Alexandria database"}, "ground_state": {"method": "r²SCAN", "program": "dft", "energy_above_hull_meV_per_atom": 36, "magnetic_order": "antiferromagnetic", "kind_of_order_is_decided_in_this_method": false}, "notes_on_the_results": {"notes": ["At V1, a coarser mesh of k-points changes the gradient by 10%.", "At V2, a coarser mesh of k-points changes the gradient by 5%.", "By Löwdin's projections, V1's d orbitals hold 3.81 electrons, and dxy + dx²−y² − (dxz + dyz)/2 − dz² is +0.08, with z along the axis of Vzz; V2's d orbitals hold 3.80 electrons, and dxy + dx²−y² − (dxz + dyz)/2 − dz² is +0.10, with z along the axis of Vzz. These counts move charge from anions to cations, so they compare only between sites with like neighbours, and to about 0.03 electron. A positive imbalance makes Vzz more positive, but uneven p orbitals, which aren't counted, often outweigh it.", "At Rh1, Rh2, Rh3 and Zn, a coarser mesh of k-points may change the gradient by up to a quarter, or by 0.04 × 10²¹ V/m² where it is small.", "The gradients are those of the magnetic state, whose order, uneven filling of the orbitals or slight distortion can give a site a gradient or an asymmetry that the structure's symmetry forbids. Where it makes a site's atoms differ, the largest is given. Vzz runs from +1.39 to +1.73 at Rh1, from +3.22 to +3.52 at Rh2 and from +4.64 to +5.50 at Rh3. An NQR line leaves out the hyperfine field of that order, which would split it.", "The remaining notes are on the crystal's structure and ground state.", "The magnetic order is undecided, since the lowest states are too close to rank with confidence.", "In its magnetic order, a distortion strains the crystal by up to 0.2% and shifts atoms by up to 0.03 Å, which is averaged out in the structure that is given."]}, "run_times": {"this_property": ["r²SCAN single point with electric field gradients, 2 runs (40 atoms, spin-polarised): 3.2 min (96 k-points) and 7.3 min (216 k-points) on 16 vCPUs (AMD EPYC).", "r²SCAN single point (40 atoms, 256 k-points, spin-polarised): 13 min on 16 vCPUs (AMD EPYC).", "Together these used 6.2 vCPU-hours."]}}